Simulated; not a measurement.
{"formula": "CsEuBrCl2", "space_group": "P4/mbm", "property": "effective masses", "method": {"name": "r²SCAN+rVV10 without spin–orbit coupling or phonons, as the bare bands' conductivity masses, averaged over each edge's carriers at 300 K", "program": "The DFT code and BoltzTraP2 26.3.1", "known_error": "We have no test on magnets or on bands as narrow as its holes', whose masses depend strongly on the functional, and whose real carriers often hop as small polarons."}, "notes": ["A carrier's mass is the harmonic mean over directions.", "The distance to the next band is the least at one k-point, among the states within 0.1 eV of the edge.", "A density-of-states mass is that of one band with both spins which would hold as many carriers.", "Spin–orbit coupling on its heavy atoms can change the masses markedly.", "Spin–orbit coupling splits a degenerate valence top, and can make the holes' density-of-states mass lighter.", "The moments are held in their order, which a real crystal may have lost at 300 K. Another order, even of nearly the same energy, can halve or double a heavy mass.", "r²SCAN+rVV10 puts europium's filled 4f states too high, so the holes here may be theirs where a real crystal's aren't.", "The remaining notes are on the crystal's structure and ground state.", "r²SCAN can make the volume of a compound of divalent Eu 5% too small.", "r²SCAN puts europium's filled 4f states too high, so the real gap may be much wider than r²SCAN's.", "r²SCAN+rVV10 can choose the wrong magnetic order, or give one to a crystal that really has none."], "caution": "Some of these results are doubtful; see the notes after them.", "values": {"electron_mass_mₑ": 0.64, "electron_masses_by_direction_mₑ": {"in the ab plane": 0.83, "along c": 0.44}, "electron_density_of_states_mass_mₑ": 0.75, "effective_density_of_conduction_states_at_300_K_per_cm3": 1.6e+19, "conduction_bottom_at": "Γ", "distance_to_the_next_conduction_band_of_its_spin_eV": 0.0, "distance_to_the_conduction_bottom_of_the_other_spin_eV": 0.19, "hole_mass_mₑ": 16, "hole_masses_by_direction_mₑ": {"in the ab plane": 12, "along c": 50}, "hole_density_of_states_mass_mₑ": 13, "effective_density_of_valence_states_at_300_K_per_cm3": 1.1e+21, "valence_top_at": "Γ", "distance_to_the_next_valence_band_of_its_spin_eV": 0.0, "distance_to_the_valence_top_of_the_other_spin_eV": "over 3"}, "structure": {"cell": {"a": 7.677, "c": 5.976}, "sites": [["Cs", "2c", 0, 0.5, 0.5], ["Eu", "2a", 0, 0, 0], ["Br", "2b", 0, 0, 0.5], ["Cl", "4g", 0.1799, 0.6799, 0]], "relaxed_in": "r²SCAN+rVV10", "starting_structure": "a calculated one, made by putting other elements into a structure from the Materials Project or the Crystallography Open Database and relaxing it with the learned potential PET-OMat"}, "ground_state": {"method": "r²SCAN+rVV10", "program": "dft", "energy_above_hull_meV_per_atom": 24, "magnetic_order": "ferromagnetic"}, "notes_on_the_results": {"notes": ["Two bands of one spin meet at the conduction bottom, to within 5 meV.", "Holes, whose edge lies at Γ: 11.9 mₑ in the ab plane and 49.5 along c, with a harmonic mean of 15.9. Their density-of-states mass, that of one band with both spins which would hold as many carriers as all their valleys do, is 12.6 mₑ. Two bands of one spin meet at the edge, to within 5 meV. The other spin's edge lies about 4.36 eV lower.", "The gap of these bands, 1.16 eV, is well under HSE06's, 3.19, so their edges may be other states than the real ones, or have other shapes."]}, "run_times": {"this_property": ["r²SCAN+rVV10 single point with band energies, 6 runs (10 atoms, 128 k-points, spin-polarised): from 18 s (bands at 142 k-points) to 36 s (bands at 320 k-points) on 16 vCPUs, summing to 2.5 min.", "BoltzTraP2, band interpolation and Boltzmann transport (10 atoms, 18 bands, 317 irreducible k-points): 11 s on 4 vCPUs (AMD EPYC).", "Together these used 40 vCPU-minutes."]}}